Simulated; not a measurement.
{"material": "amorphous SiO₂/largely crystalline HfO₂ with an oxide layer of Ta, at 10.9×10¹⁴ cations/cm²", "family": "thinner and thicker dipole layers between amorphous silica and largely crystalline hafnia", "design": {"dopant": "Ta", "codopant": null, "share": 50, "cations": 12}, "added_cations_1e14_per_cm2": {"Ta": 10.88}, "method": "Learned potentials made this structure. NEP89 quenched the two films, and PET-MAD relaxed them, and then, with every mass set to 25 u, melted the middle of the stack at 5000 K, held it at 3200 K for 4.5 ps, cooled it to 1400 K in 9 ps and then to 100 K, and relaxed it. r²SCAN at 500 eV (PAW, Γ point, dipole correction) then relaxed it for up to 12 steps, towards 0.12 eV/Å. Atoms tagged 0 stayed where the potentials put them, and those tagged 2 moved as one body. The undoped stacks' and crystalline oxides' values were calculated beforehand in the DFT code, with the same PAW files. A threshold shift is the vacuum step of a blank, which is the same stack with a layer of HfO₂, less this stack's. The blank's layer has as many cations as this one. What HSE06 adds to the blank is taken from a blank with eight. No cell was tested for whether bonds still join the silica to the hafnia.", "check_against_measurements": "At this dose the method failed its check. With La, Al and Y, mean shifts from the blank were 0.37 V off, where predicting no shift gives 0.29, though the three came out in the measured order. From the stack with no layer, which wasn't the check's zero, they were 0.20 V off. The measured values were interpolated or scaled from other doses, and the other elements and quantities are unchecked at this one. Measured with Ta alone, in other stacks: about +0.1 V from a cap of unknown dose (Sato et al., VLSI Symposium 2008).", "limits": "There is no silicon channel, gate metal or fixed charge, and the layer was put at the interface by hand. The potentials have no explicit long-range electrostatics. PET-MAD's energies favour large dipoles more than r²SCAN's do, so it probably exaggerates differences between layers. The slab's free faces can set its gap. The melt's height is fixed by an assumed volume for each oxide, which the added thickness mostly repeats.", "note": "This is one small glass. Its step scatters from glass to glass by 0.6 to 1.2 V, depending on the layer, so only the mean of many is a prediction. A state's shares are as the DFT code divides it among the atoms, and another division would give other shares.", "zero_of_the_shifts": "The blank only adds HfO₂ to HfO₂, which should shift nothing, yet its vacuum step lies 0.41 ± 0.05 V from that of the stack with no layer, for an unknown cause. So the zero of these shifts is unsure by about that much, and those from the blank were mostly more negative than the measured ones. This layer's mean shift is negative from the blank and positive from the stack with no layer, so the calculation doesn't show which way it moves a threshold.", "threshold_shift_of_all_cells_V": {"mean": -0.365, "standard_error": 0.061, "cells": 128, "mean_from_the_stack_with_no_layer": 0.045}, "r2SCAN": {"vacuum_step_hafnia_less_silica_eV": -1.552, "slab_gap_eV": 3.703, "highest_filled_state_shares": {"O": 0.95, "Si": 0.0, "Hf": 0.05, "Ta": 0.0}, "lowest_empty_state_shares": {"O": 0.32, "Si": 0.0, "Hf": 0.02, "Ta": 0.65}, "threshold_shift_V": 0.153, "largest_force_left_eV_per_angstrom": 0.06, "dopants": {"Ta": {"effective_coordination_number": 4.94, "oxygen_bond_angstrom": 1.929, "share_of_its_oxygens_on_Si": 0.13, "share_of_its_oxygens_on_Hf": 0.58}}, "Si_O_Si_bridges": 45, "oxygens_on_one_Si": 6, "O_O_bonds": 0}, "structure_from_the_learned_potentials": {"cell_angstrom": [10.5, 10.5, 32.0], "elements": "O Si O O O Si Si Si Si O O Si O O Si O O Si O O O Si O O O O O Si Si Si O O O O O Si O Si O Si O O O Si Si O O O Si Si O O Si O Si O O O O O O Si O O Si O O O O O O Si Hf O O Hf O Hf O Hf O O Hf O Hf O O O O O Hf Hf Hf O O Hf O O O Hf O Hf O Hf O O O O Hf Hf Hf Hf O Hf O O O Hf O O O O O Hf O Hf O O O O Hf O O O O Hf O O O O O Hf O O Ta O Ta O O O O O O O O O Ta O O O O O Ta O Ta O O O O Ta O Ta O O O Ta O Ta O O O Ta O Ta O Ta", "tags": "000101101000011110101101111000110100010111000001100111101000011001010111222211211122221111112221221122221111221112222112212122111112211121222211111111111111111111111111111111111111111111", "positions_angstrom": [[9.705, 2.914, 5.567], [5.353, 4.503, 6.978], [2.316, 9.972, 6.092], [5.917, 3.902, 10.932], [0.91, 6.389, 7.908], [7.536, 9.608, 13.799], [5.279, 0.171, 12.006], [0.956, 6.766, 6.309], [1.632, 7.407, 11.82], [6.154, 0.969, 8.174], [7.594, 1.298, 6.006], [10.492, 2.656, 8.718], [0.578, 3.699, 7.622], [8.402, 8.294, 10.665], [4.773, 2.784, 11.152], [1.618, 7.383, 10.205], [2.275, 10.245, 10.477], [9.18, 1.547, 6.344], [5.347, 10.174, 10.442], [6.654, 5.392, 6.599], [0.745, 4.211, 11.778], [2.388, 10.105, 12.097], [1.204, 1.643, 9.096], [1.111, 0.285, 12.777], [7.293, 5.728, 15.87], [5.608, 1.759, 12.1], [9.385, 5.902, 10.348], [7.882, 5.614, 7.604], [3.874, 9.891, 6.629], [2.011, 6.292, 9.094], [0.094, 7.869, 12.142], [6.663, 6.277, 10.339], [5.508, 2.968, 6.461], [2.363, 6.016, 12.28], [10.183, 0.298, 5.994], [0.75, 9.684, 6.558], [4.953, 0.424, 5.926], [8.125, 6.908, 9.919], [9.308, 1.839, 7.942], [2.268, 4.607, 11.444], [10.22, 10.123, 10.527], [3.436, 3.531, 11.769], [0.666, 5.363, 5.486], [6.073, 1.426, 6.608], [3.725, 6.947, 6.791], [9.153, 5.271, 6.76], [5.13, 4.514, 8.599], [2.275, 4.882, 9.828], [9.787, 4.49, 11.093], [10.303, 4.247, 6.301], [4.221, 5.457, 6.334], [9.764, 3.313, 9.988], [0.978, 0.054, 9.555], [8.874, 9.667, 12.858], [6.306, 4.816, 9.696], [3.804, 10.355, 8.193], [8.817, 4.428, 12.382], [2.442, 7.147, 5.855], [4.506, 8.368, 6.554], [0.769, 9.697, 8.191], [0.193, 8.203, 6.092], [9.576, 9.012, 11.539], [6.237, 9.714, 12.853], [7.91, 7.113, 8.255], [4.909, 0.551, 9.143], [2.55, 8.538, 12.47], [7.689, 4.542, 8.826], [4.348, 1.954, 9.815], [3.37, 6.848, 8.387], [3.779, 0.201, 12.611], [7.581, 0.35, 14.817], [8.916, 3.585, 13.768], [0.872, 6.55, 26.076], [0.864, 2.548, 24.508], [0.872, 5.073, 24.692], [4.37, 1.296, 26.088], [9.621, 1.11, 22.757], [2.394, 10.262, 20.699], [2.622, 5.4, 26.508], [0.832, 2.27, 22.406], [8.418, 3.285, 20.65], [0.884, 9.945, 15.33], [6.12, 3.959, 24.982], [6.122, 0.148, 26.514], [0.868, 1.293, 26.088], [7.868, 10.327, 24.694], [6.035, 1.299, 22.517], [2.514, 3.48, 22.915], [5.115, 6.7, 20.42], [4.4, 0.667, 20.652], [5.991, 4.966, 21.074], [4.168, 2.351, 22.299], [7.871, 6.549, 26.079], [4.367, 7.797, 24.5], [0.87, 10.328, 24.686], [2.334, 9.373, 16.499], [2.619, 2.59, 26.462], [7.865, 2.549, 24.502], [6.232, 1.902, 19.362], [9.492, 9.908, 21.254], [6.123, 7.839, 26.456], [7.87, 1.298, 26.086], [4.371, 10.324, 24.699], [2.62, 3.958, 24.986], [9.671, 3.727, 22.8], [0.41, 0.806, 20.654], [2.479, 1.088, 22.218], [3.541, 6.665, 18.204], [6.12, 9.211, 24.984], [9.619, 9.214, 24.972], [4.619, 0.848, 18.405], [0.405, 2.034, 18.995], [4.489, 3.696, 20.955], [4.371, 6.544, 26.083], [2.614, 7.842, 26.453], [9.613, 2.594, 26.464], [7.866, 7.799, 24.493], [1.122, 7.543, 22.44], [9.942, 6.231, 22.499], [9.621, 5.404, 26.506], [4.37, 5.073, 24.693], [6.226, 0.561, 17.194], [9.621, 7.844, 26.443], [4.266, 7.559, 22.311], [4.367, 2.545, 24.503], [2.619, 9.21, 24.978], [9.717, 3.885, 18.124], [3.661, 8.614, 20.551], [8.965, 1.42, 18.444], [5.602, 9.203, 22.715], [8.001, 7.204, 22.507], [9.622, 0.15, 26.504], [6.12, 5.398, 26.507], [6.098, 6.492, 22.645], [1.36, 2.75, 17.319], [7.901, 2.24, 22.43], [2.616, 0.147, 26.507], [2.627, 8.931, 22.882], [7.87, 5.076, 24.691], [0.872, 7.798, 24.49], [6.117, 2.59, 26.457], [9.618, 3.961, 24.987], [6.429, 3.797, 22.767], [6.141, 7.633, 17.592], [8.049, 0.58, 16.677], [4.081, 2.691, 17.718], [4.775, 7.975, 19.006], [9.812, 4.261, 15.027], [0.158, 6.126, 19.991], [8.032, 5.746, 21.011], [7.336, 3.605, 14.217], [3.349, 0.654, 16.302], [0.561, 3.39, 20.58], [1.727, 2.144, 14.744], [8.433, 9.307, 16.89], [7.446, 8.236, 14.693], [0.332, 4.257, 16.654], [9.685, 1.405, 15.941], [2.903, 7.66, 15.603], [7.876, 0.669, 21.009], [9.321, 8.822, 19.462], [3.839, 9.38, 18.018], [3.085, 6.056, 16.509], [5.926, 9.516, 19.488], [7.597, 7.507, 16.471], [1.173, 8.608, 17.913], [1.058, 5.907, 17.215], [4.77, 2.989, 15.087], [2.309, 4.389, 15.776], [7.562, 3.009, 18.856], [2.672, 6.379, 22.275], [3.215, 2.538, 16.061], [9.547, 2.156, 13.42], [4.763, 5.374, 16.066], [7.644, 8.761, 21.398], [6.181, 10.259, 21.25], [9.118, 6.879, 17.464], [0.331, 1.038, 14.397], [9.689, 8.765, 22.884], [6.658, 4.595, 19.134], [2.254, 0.884, 19.009], [9.729, 4.854, 21.126], [0.91, 8.771, 20.848], [10.373, 7.554, 18.71], [7.199, 3.016, 16.892], [6.276, 4.094, 15.669]]}, "structure_after_r2SCAN": {"cell_angstrom": [10.5, 10.5, 32.0], "elements": "O Si O O O Si Si Si Si O O Si O O Si O O Si O O O Si O O O O O Si Si Si O O O O O Si O Si O Si O O O Si Si O O O Si Si O O Si O Si O O O O O O Si O O Si O O O O O O Si Hf O O Hf O Hf O Hf O O Hf O Hf O O O O O Hf Hf Hf O O Hf O O O Hf O Hf O Hf O O O O Hf Hf Hf Hf O Hf O O O Hf O O O O O Hf O Hf O O O O Hf O O O O Hf O O O O O Hf O O Ta O Ta O O O O O O O O O Ta O O O O O Ta O Ta O O O O Ta O Ta O O O Ta O Ta O O O Ta O Ta O Ta", "tags": "000101101000011110101101111000110100010111000001100111101000011001010111222211211122221111112221221122221111221112222112212122111112211121222211111111111111111111111111111111111111111111", "positions_angstrom": [[9.705, 2.914, 5.567], [5.353, 4.503, 6.978], [2.316, 9.972, 6.092], [5.905, 3.902, 10.93], [0.91, 6.389, 7.908], [7.535, 9.6, 13.762], [5.276, 0.168, 11.992], [0.956, 6.766, 6.309], [1.628, 7.402, 11.816], [6.154, 0.969, 8.174], [7.594, 1.298, 6.006], [10.492, 2.656, 8.718], [0.578, 3.699, 7.622], [8.403, 8.289, 10.666], [4.763, 2.781, 11.149], [1.615, 7.38, 10.204], [2.278, 10.235, 10.464], [9.18, 1.547, 6.344], [5.347, 10.168, 10.432], [6.654, 5.392, 6.599], [0.737, 4.203, 11.773], [2.393, 10.094, 12.08], [1.204, 1.643, 9.096], [1.115, 0.276, 12.756], [7.238, 5.72, 15.774], [5.601, 1.754, 12.092], [9.4, 5.905, 10.331], [7.882, 5.614, 7.604], [3.874, 9.891, 6.629], [2.011, 6.292, 9.094], [0.094, 7.872, 12.14], [6.674, 6.271, 10.342], [5.508, 2.968, 6.461], [2.347, 6.009, 12.28], [10.183, 0.298, 5.994], [0.75, 9.684, 6.558], [4.953, 0.424, 5.926], [8.132, 6.906, 9.914], [9.308, 1.839, 7.942], [2.259, 4.602, 11.444], [10.22, 10.121, 10.518], [3.429, 3.529, 11.767], [0.666, 5.363, 5.486], [6.073, 1.426, 6.608], [3.725, 6.947, 6.791], [9.153, 5.271, 6.76], [5.13, 4.514, 8.599], [2.272, 4.883, 9.829], [9.786, 4.494, 11.08], [10.303, 4.247, 6.301], [4.221, 5.457, 6.334], [9.76, 3.312, 9.984], [0.98, 0.054, 9.55], [8.884, 9.676, 12.843], [6.306, 4.813, 9.696], [3.804, 10.355, 8.193], [8.812, 4.447, 12.362], [2.442, 7.147, 5.855], [4.506, 8.368, 6.554], [0.769, 9.697, 8.191], [0.193, 8.203, 6.092], [9.58, 9.01, 11.526], [6.235, 9.704, 12.825], [7.91, 7.113, 8.255], [4.909, 0.551, 9.143], [2.555, 8.531, 12.457], [7.689, 4.542, 8.826], [4.339, 1.949, 9.814], [3.37, 6.848, 8.387], [3.779, 0.193, 12.6], [7.572, 0.344, 14.775], [8.898, 3.586, 13.737], [0.8, 6.461, 26.012], [0.791, 2.459, 24.444], [0.799, 4.984, 24.628], [4.297, 1.207, 26.024], [9.551, 1.038, 22.684], [2.323, 10.205, 20.588], [2.549, 5.31, 26.444], [0.756, 2.193, 22.337], [8.372, 3.215, 20.578], [0.856, 9.941, 15.316], [6.047, 3.87, 24.918], [6.049, 0.059, 26.451], [0.796, 1.204, 26.024], [7.795, 10.238, 24.63], [5.952, 1.245, 22.451], [2.435, 3.397, 22.845], [5.091, 6.676, 20.364], [4.323, 0.638, 20.57], [5.91, 4.914, 21.017], [4.083, 2.283, 22.218], [7.798, 6.46, 26.015], [4.294, 7.708, 24.437], [0.797, 10.239, 24.623], [2.3, 9.38, 16.492], [2.546, 2.501, 26.398], [7.793, 2.46, 24.438], [6.175, 1.898, 19.305], [9.414, 9.841, 21.179], [6.05, 7.75, 26.392], [7.797, 1.209, 26.022], [4.298, 10.235, 24.635], [2.547, 3.869, 24.922], [9.591, 3.654, 22.742], [0.326, 0.74, 20.558], [2.392, 1.011, 22.124], [3.518, 6.634, 18.177], [6.047, 9.122, 24.92], [9.546, 9.125, 24.908], [4.585, 0.842, 18.328], [0.332, 1.993, 18.915], [4.409, 3.651, 20.901], [4.298, 6.455, 26.019], [2.541, 7.753, 26.389], [9.54, 2.505, 26.4], [7.793, 7.71, 24.43], [1.055, 7.479, 22.372], [9.889, 6.158, 22.448], [9.548, 5.315, 26.442], [4.297, 4.984, 24.629], [6.196, 0.555, 17.136], [9.548, 7.756, 26.379], [4.192, 7.5, 22.247], [4.294, 2.456, 24.439], [2.546, 9.121, 24.914], [9.668, 3.831, 18.074], [3.624, 8.582, 20.496], [8.877, 1.377, 18.389], [5.524, 9.144, 22.669], [7.927, 7.129, 22.447], [9.549, 0.061, 26.44], [6.048, 5.309, 26.443], [6.024, 6.426, 22.599], [1.33, 2.751, 17.287], [7.83, 2.178, 22.359], [2.543, 0.058, 26.443], [2.553, 8.854, 22.822], [7.797, 4.988, 24.627], [0.8, 7.71, 24.426], [6.044, 2.501, 26.393], [9.546, 3.872, 24.923], [6.377, 3.734, 22.693], [6.111, 7.613, 17.526], [8.021, 0.55, 16.64], [4.044, 2.703, 17.687], [4.757, 7.952, 18.953], [9.777, 4.269, 14.991], [0.075, 6.072, 19.931], [7.961, 5.661, 20.983], [7.316, 3.558, 14.168], [3.341, 0.658, 16.287], [0.497, 3.328, 20.524], [1.69, 2.122, 14.723], [8.401, 9.282, 16.849], [7.446, 8.22, 14.634], [0.301, 4.257, 16.619], [9.669, 1.394, 15.924], [2.859, 7.675, 15.592], [7.795, 0.604, 20.956], [9.228, 8.74, 19.403], [3.806, 9.358, 17.984], [3.049, 6.062, 16.478], [5.898, 9.501, 19.423], [7.571, 7.48, 16.406], [1.123, 8.605, 17.893], [1.033, 5.9, 17.215], [4.711, 2.984, 15.023], [2.257, 4.391, 15.746], [7.5, 2.999, 18.785], [2.608, 6.322, 22.176], [3.178, 2.549, 16.035], [9.536, 2.159, 13.386], [4.714, 5.375, 15.996], [7.564, 8.697, 21.356], [6.102, 10.199, 21.207], [9.101, 6.843, 17.373], [0.299, 1.017, 14.36], [9.625, 8.694, 22.808], [6.602, 4.58, 19.093], [2.169, 0.827, 18.904], [9.668, 4.79, 21.075], [0.845, 8.701, 20.768], [10.333, 7.513, 18.659], [7.135, 3.038, 16.835], [6.229, 4.089, 15.583]]}, "run_times": ["melt and quench of 2 cells with the learned potential PET-MAD, 64 runs (186 atoms): 2,757 to 5,511 s each on 4 vCPUs (AMD EPYC, Intel Xeon).", "r²SCAN relaxation, 128 runs (186 atoms): 140 to 1,916 s each on 16 vCPUs (AMD EPYC, Intel Xeon).", "HSE06 single point, 4 runs (186 atoms): 699 to 1,373 s each on 16 vCPUs (AMD EPYC, Intel Xeon)."]}